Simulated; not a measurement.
{"formula": "Zr3TiO8", "space_group": "I-42m", "property": "point defect", "of": {"defect": "Eu on Zr's site", "site": ["Zr", "2a", 0, 0, 0]}, "method": {"name": "r²SCAN supercell at one k-point, searched from several starting structures in PBEsol, corrected for its size, and set against HSE06's band edges", "program": "VASP 6.6.1, with our DFT code for the band edges and the permittivity, and pydefect 0.10.1 for the correction", "known_error": "Levels of a 4f shell weren't checked against measurement, but in r²SCAN Eu's lay 1.1 and 2.9 eV nearer the valence band, in two crystals, than an empirical model of spectra puts them; formation energies were 0.5 eV off for Schottky and Frenkel pairs, nearly all in halides, and a like calculation of neutral oxygen vacancies was 0.8 eV off."}, "notes": ["Where Eu has a partly filled d or f shell, its levels are less sure, since r²SCAN misplaces such a shell. Spin–orbit coupling is left out, though it is strong in the f shell of Eu.", "The remaining notes are on the crystal's structure and ground state.", "In a wide-gap oxide of Ti, V, Nb, Ta, Mo or W, the gap in r²SCAN is typically 0 to 15% below the measured edge of absorption, by our tests."], "caution": "Some of these results are doubtful; see the notes after them.", "structure": {"cell": {"a": 5.041, "c": 10.462}, "sites": [["Zr", "2a", 0, 0, 0], ["Zr", "4d", 0, 0.5, 0.25], ["Ti", "2b", 0, 0, 0.5], ["O", "8i", 0.2073, 0.2073, 0.1572], ["O", "8i", 0.2222, 0.2222, 0.4085]], "relaxed_in": "r²SCAN", "starting_structure": "a calculated one from the Materials Project"}, "values": {"host_band_gap_eV": 5.13, "stable_charges": [0, -1, -2], "transition_levels": [{"charges": "0/-1", "above_valence_band_eV": 0.12, "below_conduction_band_eV": 5.01}, {"charges": "-1/-2", "above_valence_band_eV": 3.65, "below_conduction_band_eV": 1.47}], "formation_energy_with_fermi_level_at_valence_band_top_eV": {"0": 2.51, "-1": 2.62, "-2": 6.28}, "formation_energy_with_fermi_level_in_mid_gap_eV": 0.06, "growth_for_these_energies": {"favours_the_defect": "most", "chemical_potentials_from_elements_at_0_K_eV": {"Eu": -6.76, "Zr": -9.03}, "in_equilibrium_with": ["the phases into which the crystal would decompose, in its place", "O₂ gas at 1000 K and 1 bar", "solid ZrO₂ from the Materials Project", "solid Eu₂Ti₂O₇ from the Materials Project"]}, "unpaired_electrons": {"0": 5, "-1": 6, "-2": 7}, "capture_of_a_carrier": {"charge_before": -2, "captures": "hole", "zero_phonon_line_eV": 3.66, "relaxation_energy_eV": 0.48, "mean_phonon_energy_meV": 70, "huang_rhys_factor": 6.9, "classical_barrier_to_nonradiative_capture_eV": 5.22, "emission_peak_if_radiative_eV": 3.17, "emission_width_at_300_K_eV": 0.46}}, "ground_state": {"method": "r²SCAN", "program": "our DFT code", "energy_above_hull_meV_per_atom": 22, "magnetic_order": "none"}, "notes_on_the_results": {"notes": ["Charges from +1 to −3 were calculated, in a supercell of 60 atoms whose images lie 9.5 Å apart. There, at one mean-value k-point, away from Γ, VASP relaxed 16 defect structures with PBEsol, and then, with r²SCAN, the best at each charge that the defect held. A relaxation stops, often at its first step in the second functional, once it is predicted to gain under 4 meV more in the first or 8 meV in the second, and that gain is counted. One that runs out of steps may have up to 50 meV left. The size correction (after Kumagai and Oba) uses a static permittivity of 18 to 49 by axis. Of two sites it is on the one that is lowest at a charge of −1, by 0.25 eV in PBEsol. Its other charges were started only there, and on another site its levels may differ.", "Aligned by the mean electrostatic potential, HSE06's valence-band top lies 0.69 eV below r²SCAN's, and its conduction-band bottom 0.59 eV above r²SCAN's, whose gap is 3.85 eV with the supercell's settings. Unless it is said below, a deep level stays put while those edges move, so its depth changes by that edge's shift.", "At a charge of 0 the hole has a wide orbital made of the band's own states, so that hole's energy is counted from the valence-band top, and moves with it from r²SCAN to HSE06.", "At a charge of −1, with six unpaired electrons and 98% of the atoms' spin on one Eu, it has 8 O at 2.34 Å, where Zr had 8 O at 2.21 Å. At a charge of −2, with seven unpaired electrons and 93% of the atoms' spin on one Eu, it has 8 O at 2.40 Å, where Zr had 8 O at 2.21 Å. At a charge of 0, with five unpaired electrons and 84% of the atoms' spin on one Eu, it has 8 O at 2.31 to 2.34 Å, where Zr had 8 O at 2.21 Å.", "These energies put the crystal 22 meV per atom above its competing phases of other formulas, which is within the functional's error, so it is taken as level with them, which narrows the chemical potentials' range or fixes them.", "At a charge of −2 the defect can capture a hole from the valence-band top, which frees 3.66 eV. The atoms then move, by 2.2 amu^½ Å in mass-weighted distance, and give 0.48 eV to phonons, so the emission peaks at 3.17 eV. Of that relaxation, 0.27 eV is the correction for the cell's size, mostly for the ions' polarisation beyond it. The motion and its forces are only those within the cell. By the forces that set off that motion, the phonons' mean energy is 70 meV, and so the Huang–Rhys factor is 6.9. That makes the band 0.43 eV wide at half its height in the cold, and 0.46 eV at 300 K. The two states' parabolas cross 5.2 eV up, which is the classical barrier to capture without light. Any error in HSE06's gap passes into these energies. Stiff modes rule the phonons' mean energy, so the Huang–Rhys factor is a lower bound. This isn't the light of a transition within Eu's own d or f shells, which wasn't calculated. The hole is taken from its band's edge, though by this method it first traps itself in this crystal, by 0.44 eV, which would lower the zero-phonon line by as much. In our tests in GaN, this method's emission peaks were 0.15 to 0.9 eV too low.", "O₂ is taken as no richer than at 1000 K and 1 bar, and all else is at 0 K. With the Fermi level less than 2.51 eV below the conduction-band bottom its energy is below zero, so it would form until it had pushed the Fermi level back.", "Each charge's spin was set by Hund's rule. Only the nearest neighbours are listed, so longer bonds may be left out. In such a compound of Ti, HSE06's gap may be too wide as well as too narrow, and the levels' depths err with it. The edges' error also passes into the formation energies of charged states, and of those with a shallow or localised carrier."]}, "run_times": {"this_property": ["Our DFT code, r²SCAN single point (12 atoms, 75 k-points): 4 s on 4 vCPUs (AMD EPYC 9R45).", "Our DFT code, HSE06 single point with band energies (12 atoms, 75 k-points, bands at 6 k-points): 58 s on 16 vCPUs (AMD EPYC).", "Our DFT code, r²SCAN single point with band energies (12 atoms, 147 k-points, bands at 4 k-points): 7 s on 4 vCPUs (AMD EPYC).", "Our DFT code, r²SCAN DFPT Γ-point phonons, permittivity and Born charges with their ground state (12 atoms, 75 k-points, further k-points of its own for the field's response): 16 s on 16 vCPUs (Intel Xeon).", "pydefect, finite-size charge corrections, 17 runs: 2 to 4 s each on 4 vCPUs (AMD EPYC), summing to 43 s.", "Its runs, timed or not, include those on the perfect crystal, and any on an element, but not those behind its hull of competing phases."]}}